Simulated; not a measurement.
{"material": "amorphous Si₇₉P₂₁ oxide", "family": "silicate glasses and oxynitrides", "design": {"base": "Si", "second": "P", "second_percent": 21, "third": null, "third_percent": 0, "fourth": null, "fourth_percent": 0, "nitrogen": 0}, "nominal_atomic_percent": {"O": 67.79, "P": 6.76, "Si": 25.44}, "method": "One cell of this glass, which learned potentials quenched from the melt and DFT then relaxed. One cell's values scatter about the glass's. Springs kept the hot anions from pairing. So fast a quench leaves more disorder than a real glass has, and the composition may really crystallise or unmix. VASP then calculated the cells in r²SCAN+rVV10 at one k-point, without spin. A cell counts as relaxed if no force is over 0.15 eV/Å. A learned potential proposes how the ions follow a strain or a field, and directions in which it slides are pinned. That can leave one cell's modulus a fifth too high. The moduli are Voigt's averages, an upper bound. Neighbours are counted within 1.32 times the cation's usual distance to its three nearest anions, and their means are over the cations. The mean bond length averages each kind of bond's median. The formation energy is from the elements' crystals and molecules, whose runs had their own cutoff and k-meshes, with no correction. The electrons' responses are plain r²SCAN's. The spectrum is of independent electrons on a finer mesh, with the empty bands raised by HSE06's shift. Tauc's line is fitted where α is 30,000 to 200,000 per cm, and no gap is given where it ends well below the cells' lowest transitions. The index is at 633 nm, from ε∞ in a finite field, with that spectrum's dispersion.", "check_against_measurements": {"summary": "Against measurements on dense films and bulk glasses of oxides and oxynitrides, this method's mean error, and its root-mean-square error in a change, were: density 1% low and 5% (45 cases); Young's modulus 18% low and 21% (29 cases); index 1% high and 3% (34 cases); dielectric constant κ 3% low and 37% (76 cases); Tauc gap 13% low and 23% (31 cases, and 1 with no value). Over amorphous materials of all sorts, they were 1% high and 2% for 50 bond lengths, and 1% high and 13% for 53 coordination numbers. No formation energy or thermal conductivity was compared.", "properties": {"density": {"bar": "met", "least_change_taken_as_resolved": "12%"}, "Young's modulus": {"bar": "missed, with an error in a change of 21% (23% among films), against a bar of 11% and 64% for predicting no change", "least_change_taken_as_resolved": "26%"}, "refractive index": {"bar": "missed, with an error in a change of 4.1% among films, against a bar of 3.5% and 19% for predicting no change", "least_change_taken_as_resolved": "7%"}, "dielectric constant κ": {"bar": "missed, with an error in a change of 37% (45% among films), against a bar of 15% and 90% for predicting no change", "least_change_taken_as_resolved": "45%"}, "Tauc gap": {"bar": "missed, with an error in a change of 23%, against a bar of 9% and 39% for predicting no change", "least_change_taken_as_resolved": "26%"}, "mean bond length": {"bar": "missed, with an error in a change of 2.7% among films, against a bar of 2% and 22% for predicting no change", "least_change_taken_as_resolved": "4%"}, "mean coordination number": {"bar": "missed, with an error in a change of 13% (15% among films), against a bar of 10% and 69% for predicting no change", "least_change_taken_as_resolved": "17%"}}}, "atoms_in_the_cell": {"O": 65, "P": 6, "Si": 25}, "density_g_per_cm3": 2.444, "youngs_modulus_gpa": 67.36, "mean_coordination": 4.0, "mean_bond_length_angstrom": 1.605, "formation_energy_ev_per_atom": -2.811, "static_dielectric_constant": 4.48, "refractive_index": 1.509, "tauc_gap_ev": 7.722, "bulk_modulus_gpa": 45.846, "shear_modulus_gpa": 26.834, "electronic_dielectric_constant": 2.251, "hse06_gap_between_levels_at_gamma_ev": 5.222, "failures": [], "structure_from_the_learned_potential": {"cubic_cell_side_angstrom": 10.938, "positions_angstrom": {"O": [[1.903, 6.926, 10.039], [6.009, 2.057, 3.067], [2.729, 4.112, 4.318], [8.003, 1.167, 9.985], [3.773, 8.559, 9.774], [10.754, 6.309, 6.755], [9.746, 7.721, 4.816], [0.623, 9.986, 1.098], [3.928, 2.978, 2.278], [0.17, 0.561, 6.83], [10.164, 4.669, 3.172], [0.794, 5.468, 1.134], [2.19, 1.888, 5.679], [7.803, 5.355, 4.353], [2.395, 1.32, 8.167], [8.933, 5.772, 1.286], [5.996, 9.549, 0.054], [9.244, 3.447, 10.44], [9.816, 4.106, 5.561], [7.744, 0.265, 3.481], [5.088, 1.148, 0.902], [6.465, 9.42, 4.978], [3.924, 3.709, 6.619], [10.636, 8.967, 6.928], [4.133, 8.324, 5.894], [1.345, 4.227, 6.552], [0.33, 1.022, 2.721], [4.321, 9.043, 3.437], [6.584, 3.301, 10.639], [7.382, 7.475, 0.062], [3.497, 9.879, 1.069], [5.36, 4.43, 4.059], [4.181, 0.052, 9.625], [8.13, 2.051, 1.442], [8.199, 7.91, 2.601], [3.912, 2.742, 9.902], [8.889, 10.398, 5.603], [5.417, 4.519, 8.607], [3.87, 5.548, 2.325], [6.59, 3.306, 6.408], [2.017, 0.95, 10.662], [8.423, 9.612, 10.562], [6.357, 5.886, 1.77], [2.456, 10.268, 6.416], [0.972, 4.191, 9.851], [5.953, 1.706, 8.148], [5.798, 5.637, 6.299], [10.724, 7.242, 2.498], [10.306, 5.929, 9.905], [6.822, 8.577, 8.79], [1.494, 7.915, 5.451], [8.992, 10.374, 8.185], [10.484, 0.33, 10.081], [10.28, 9.68, 3.168], [5.791, 7.062, 4.201], [6.584, 0.897, 5.824], [1.864, 9.949, 3.181], [2.365, 7.989, 7.846], [4.689, 4.958, 0.093], [3.927, 0.651, 3.084], [8.357, 2.815, 3.89], [4.559, 7.402, 0.855], [10.03, 4.081, 7.994], [8.43, 1.815, 7.253], [1.404, 9.4, 9.681]], "P": [[2.363, 8.235, 9.349], [0.512, 10.526, 2.575], [4.864, 6.027, 1.204], [4.771, 1.667, 2.234], [7.13, 8.785, 10.195], [6.962, 1.877, 7.064]], "Si": [[5.204, 8.48, 4.671], [5.179, 3.747, 9.99], [9.671, 8.169, 3.277], [7.711, 6.796, 1.487], [10.398, 5.737, 2.011], [0.931, 10.719, 10.623], [2.63, 8.675, 6.328], [3.206, 1.336, 9.569], [7.965, 2.511, 10.84], [6.244, 5.613, 4.745], [2.555, 3.468, 5.813], [0.885, 5.704, 10.48], [10.748, 4.688, 6.693], [3.419, 10.087, 2.663], [4.436, 9.819, 10.687], [5.405, 4.232, 7.026], [8.991, 4.241, 4.223], [1.779, 0.769, 6.777], [8.965, 10.89, 9.671], [7.424, 10.722, 5.017], [10.252, 4.294, 9.537], [7.627, 1.775, 2.932], [3.96, 4.255, 3.309], [10.881, 7.707, 5.977], [9.883, 10.422, 6.866]]}}, "structure_relaxed_by_dft": {"cubic_cell_side_angstrom": 10.942, "positions_angstrom": {"O": [[1.878, 6.944, 10.028], [6.01, 2.047, 3.08], [2.728, 4.123, 4.318], [7.996, 1.164, 9.995], [3.761, 8.562, 9.778], [10.766, 6.309, 6.77], [9.749, 7.719, 4.824], [0.624, 9.99, 1.101], [3.941, 2.982, 2.283], [0.179, 0.563, 6.832], [10.168, 4.651, 3.16], [0.795, 5.481, 1.125], [2.209, 1.889, 5.678], [7.811, 5.35, 4.332], [2.399, 1.313, 8.171], [8.936, 5.78, 1.291], [5.999, 9.547, 0.045], [9.254, 3.439, 10.452], [9.823, 4.119, 5.558], [7.746, 0.254, 3.48], [5.099, 1.164, 0.904], [6.476, 9.413, 4.989], [3.922, 3.732, 6.616], [10.648, 8.972, 6.931], [4.135, 8.313, 5.894], [1.342, 4.218, 6.562], [0.315, 1.024, 2.711], [4.33, 9.055, 3.447], [6.591, 3.311, 10.636], [7.382, 7.484, 0.07], [3.502, 9.884, 1.075], [5.362, 4.436, 4.053], [4.181, 0.051, 9.637], [8.121, 2.057, 1.448], [8.204, 7.92, 2.602], [3.915, 2.746, 9.908], [8.902, 10.404, 5.605], [5.418, 4.522, 8.608], [3.87, 5.56, 2.32], [6.584, 3.291, 6.413], [2.019, 0.953, 10.668], [8.419, 9.614, 10.562], [6.353, 5.89, 1.771], [2.457, 10.267, 6.408], [0.971, 4.204, 9.84], [5.93, 1.687, 8.134], [5.828, 5.633, 6.297], [10.73, 7.238, 2.51], [10.288, 5.933, 9.908], [6.828, 8.562, 8.796], [1.493, 7.909, 5.447], [9.008, 10.376, 8.19], [10.48, 0.334, 10.093], [10.298, 9.679, 3.175], [5.796, 7.062, 4.195], [6.6, 0.894, 5.823], [1.863, 9.969, 3.184], [2.359, 8.002, 7.847], [4.695, 4.961, 0.1], [3.931, 0.657, 3.078], [8.36, 2.804, 3.901], [4.563, 7.406, 0.844], [10.026, 4.072, 7.996], [8.411, 1.813, 7.281], [1.402, 9.413, 9.678]], "P": [[2.355, 8.248, 9.347], [0.512, 10.534, 2.574], [4.865, 6.035, 1.202], [4.777, 1.67, 2.237], [7.132, 8.783, 10.197], [6.951, 1.866, 7.065]], "Si": [[5.211, 8.479, 4.675], [5.181, 3.755, 9.998], [9.678, 8.172, 3.284], [7.711, 6.802, 1.491], [10.405, 5.735, 2.012], [0.927, 10.728, 10.63], [2.63, 8.672, 6.325], [3.21, 1.337, 9.574], [7.967, 2.512, 10.847], [6.256, 5.614, 4.736], [2.554, 3.473, 5.812], [0.871, 5.715, 10.475], [10.75, 4.688, 6.702], [3.42, 10.091, 2.668], [4.436, 9.815, 10.692], [5.408, 4.237, 7.025], [9.0, 4.231, 4.219], [1.791, 0.768, 6.774], [8.963, 10.894, 9.676], [7.435, 10.715, 5.018], [10.247, 4.294, 9.538], [7.628, 1.769, 2.938], [3.958, 4.265, 3.303], [10.885, 7.704, 5.985], [9.896, 10.427, 6.869]]}}, "run_times": ["melt and quench on the learned potential PET-MAD-S 1.6, 6 runs (96 to 103 atoms): 3,487 to 7,822 s each on 4 vCPUs (AMD EPYC, Intel Xeon).", "r²SCAN+rVV10 relaxation in VASP, 6 runs (96 to 103 atoms): 222 to 400 s each on 16 vCPUs (AMD EPYC, Intel Xeon).", "r²SCAN response to a field in VASP, 4 runs (96 to 103 atoms): 679 to 1,513 s each on 16 vCPUs (AMD EPYC, Intel Xeon).", "r²SCAN+rVV10 force constants in VASP, 4 runs (96 to 103 atoms): 405 to 556 s each on 16 vCPUs (AMD EPYC, Intel Xeon).", "r²SCAN+rVV10 elastic constants in VASP, 6 runs (96 to 103 atoms): 560 to 1,078 s each on 16 vCPUs (AMD EPYC, Intel Xeon).", "HSE06 levels in VASP, 4 runs (96 to 103 atoms): 90 to 153 s each on 16 vCPUs (AMD EPYC).", "r²SCAN optical spectrum in VASP, 4 runs (96 to 103 atoms): 426 to 744 s each on 16 vCPUs (AMD EPYC, Intel Xeon).", "r²SCAN response to a field in VASP (again, by damped steps, as the Born charges had missed their sum rule), 2 runs (99 to 103 atoms): 1,338 to 1,549 s each on 16 vCPUs (AMD EPYC, Intel Xeon)."]}